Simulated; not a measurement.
{"formula": "La6PdGa2", "space_group": "P-62m", "property": "optical response and colour of a metal", "method": {"name": "r²SCAN", "program": "dft", "known_error": "In our tests on 21 metals, its reflectance near 633 nm missed the measured one by 4 percentage points in the median, but by 19 to 28 in copper, TiN and AuAl₂, and in an earlier test by 38 in VN."}, "notes": ["The spectrum is that of independent particles, without local fields or spin–orbit coupling. The free electrons' damping isn't calculated, but taken as 0.1 eV. The transitions between bands are smeared by 0.1 eV, and their lifetimes, which would smooth peaks and dips, are left out.", "A reflectance is a flat surface's at normal incidence, and the colour is that of its mirror reflection in daylight. They and ε are means over polarisations. The film is free-standing and has that mean ε, and the sunlight is AM1.5G. The sphere is far smaller than the wavelength, and a value for a range is a mean over photon energy.", "r²SCAN misplaces the f levels of La, so the transitions from or to them are unreliable.", "The lowest plasmon is taken as the first energy at which ε₁ rises through zero with an ε₂ under 2, or under 5 if that zero is sharp. The strongest peak of energy loss can lie far higher. Over 8 eV ε₁ often grazes zero, so the plasmon can be many eV wide, and another zero could have counted. Its energy hasn't been tested against measurement."], "values": {"unscreened_plasma_energy_of_free_electrons_eV": 1.82, "polarisation_of_plasmon_and_onset": "none, as they are those of the mean ε", "lowest_plasmon_eV": 11.2, "interband_onset_eV": null, "reflectance_percent": {"450 nm": 56, "550 nm": 61, "633 nm": 62, "650 nm": 63}, "permittivity_at_633_nm": {"ε1": -7.8, "ε2": 20}, "interband_ε2": {"0.5 eV": 123, "0.75 eV": 65, "1 eV": 46, "1.25 eV": 37, "1.5 eV": 30, "2 eV": 19, "3 eV": 8.8, "5 eV": 6.4}, "plasmonic_quality_−ε1/ε2_at_633_nm": 0.4, "colour_CIELAB": {"L*": 82, "a*": 0, "b*": 4, "C*": 4}, "sunlight_absorbed_by_an_opaque_piece_percent": 36, "daylight_through_a_10_nm_film_percent": 25, "width_of_hyperbolic_range_eV": 0.0, "absorption_of_a_small_sphere_in_water_um2_per_um3": {"400 to 700 nm": 19, "700 to 1350 nm": 4.4}, "mean_interband_ε2_from_800_to_2500_nm": 54}, "structure": {"cell": {"a": 8.165, "c": 4.636}, "sites": [["La", "3f", 0.4294, 0, 0], ["La", "3g", 0.7496, 0, 0.5], ["Pd", "1a", 0, 0, 0], ["Ga", "2d", "1/3", "2/3", 0.5]], "relaxed_in": "r²SCAN", "starting_structure": "a calculated one from the Alexandria database"}, "ground_state": {"method": "r²SCAN", "program": "dft", "energy_above_hull_meV_per_atom": 25, "magnetic_order": "none"}, "notes_on_the_results": {"notes": ["With the transitions between bands, the lowest plasmon lies at 11.20 eV, where the mean ε₁ rises through zero and ε₂, with the free electrons' part, is 0.70.", "The mean ε₂ of the transitions between bands is already over 1 at 0.3 eV, the lowest energy that is looked at, so no onset is given. A clear window, in which it stays under 1 just above the plasmon, is looked for only where the plasmon lies under 5 eV.", "At 633 nm, depending on the polarisation, it reflects 64% across c and 59% along c, a contrast of 5 points.", "The absorption of a small sphere of it in water has no strong, clear peak between 0.5 and 5 eV, but rises to 87 μm² per μm³ by 5 eV. The sphere's plasmon needs ε₁ near −3.5 and a small ε₂.", "From 3.76 eV to 4.25 eV, ε₁ is negative for one polarisation and positive for another, and that is the widest of several such stretches. But to count as hyperbolic it has to be larger in size than ε₂ in both, and no such range is 0.05 eV wide. Within that stretch it comes nearest at 4.04 eV, where ε is −3.9 + 6.9i across c and 1.3 + 8.6i along c."]}, "run_times": {"this_property": ["r²SCAN single point with independent-particle optics (9 atoms, 270 k-points, 208 bands, k·p interpolation between the k-points): 2.1 min on 4 vCPUs (AMD EPYC)."]}}